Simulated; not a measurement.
{"step": "AlH3(N(CH3)3)* → AlH3* + N(CH3)3*", "covered_by": "acac*, 2 in the cell, or 1.2 a nm²", "abbreviations": {"acac": "acetylacetonate, C5H7O2"}, "face": "NiAl(110)", "about": "Part of a network of reactions for the thermal atomic layer deposition of NiAl on itself. The slab was cut from the crystal at rev-vdW-DF2's lattice (a = 2.881 Å), and is 6.2 Å thick, with its lowest 50% of atoms held and Al and Ni outermost. In rev-vdW-DF2 it had the lowest surface energy of 8 endings of 5 low-index faces that aren't polar, each in its smallest cell, at chemical potentials midway between those of the film's equilibria with its two neighbouring solids. In rev-vdW-DF2's tests of this slab with Cl, CO and an adatom, a finer k-mesh than the energies' moved an energy of adsorption by up to 0.02 eV (1.2%), a wider cell (where the site was the same) by 0.01 eV (1.1%), and more held layers by 0.04 eV (2.9%), where the percentages are of those energies' mean size.", "method": "Plane-wave PAW DFT in our DFT code. rev-vdW-DF2 made the structures and vibrations, from starts that learned potentials proposed, and r²SCAN+rVV10, optB88-vdW and RPBE are single points on those structures. optB88-vdW is close kin to rev-vdW-DF2, so their agreement shows little. RPBE has no dispersion, so it binds large fragments too weakly, to the slab and to each other. A star marks what is adsorbed. Energies are electronic, with no zero-point energy unless they say so. PET-MAD ran with D3 dispersion. The slab is Al56Ni56, with its lowest 56 atoms held, in a cell of 1.64 nm² by 25 Å, with a dipole correction. Its k-mesh is 2×2 shifted for structures and 3×3 for energies, which are extrapolated from a Gaussian smearing of 0.2 eV. Each energy had a search for lower electronic states. rev-vdW-DF2's also tested for a magnet, and the other methods have spin only where it found one. In a bond or a structure the slab's atoms are marked (s) and the layer's (l), and z is from the slab's highest atom under the layer alone. Atoms count as bonded within 1.22 times the sum of their covalent radii plus 0.1 Å, and hollows of different stacking aren't told apart. Wavenumbers are with the slab held still, so by the reduced mass the stretch of a bond to one of its atoms is too low, by up to about half where that atom is much the lighter. The layer is held still too, so the stretch of a heavy atom's bond to one of its light atoms can be several times too low. The layer's copies are spectators, and whatever the equation names is added to them. Every structure has that same count, which stay whole on the slab but are arranged anew, and its energy is taken against the layer alone, as its own search arranged it, which needn't be the lowest way. What is added can squeeze the spectators into the rest of a small cell, which can cost more than on a wide face at this coverage. Only a metal atom that is added, bare or in a complex, may bond to spectators, and not if one of its ligands is their like. Any other bond to one counts as another species, and so as another step. Whether such a layer would form, or last at a process's temperature, isn't tested here. Each reactant and product is at its lowest found, in a cell of its own with the whole layer. But AlH3(N(CH3)3)* was sought by landing the free molecule, so a lower form may lie behind a barrier. A path may pass through such a form, and the values still count from the given one.", "the_layer_alone_in_rev-vdW-DF2": {"copies_by_their_bonds": {"O to 1 Al (×2)": 2}}, "search": "The learned potential PET-MAD began 36 scans and 80 guesses with the bonds half made, tried tops in 64 further arrangements of the spectators, and refined the lowest. DFT tried 3 of its lowest paths, and a lower one may exist. Moves between sites, of the spectators too, are taken to be faster than the step.", "known_errors": ["Against 15 barriers of small molecules on Ru, Rh, Ir and NiAl, derived from measurements (three are those of functionals that match molecular beams, one of them RPBE), the mean absolute error was 0.41 eV (46% of the mean size) in rev-vdW-DF2, 0.50 (55%) in r²SCAN+rVV10, 0.35 (39%) in optB88-vdW and 0.16 (18%) in RPBE. On average rev-vdW-DF2 put the 7 from the gas 0.56 eV (77%) too low, the 5 splittings on the surface 0.29 eV (31%) too low and the 3 recombinations 0.28 eV (22%) too high. In rev-vdW-DF2, 29 differences between them of over 0.2 eV (0.87 on average) were 58% off, and 86% had the right sign. So rev-vdW-DF2 missed our pass mark (0.2 eV and 25%, with differences under 50% off and 85% right in sign). RPBE met it. Trends between faces are barely tested. No measured case had a halogen, a precursor or a large ligand, or was on Mo or a silicide.", "In all 26 whole reactions that were checked against tabulated enthalpies (of metal halides, carbonyls and RuO₄), all four methods put the way from the gaseous precursor to the film too far uphill, by a mean 1.6 to 1.9 eV a molecule (47% to 57% of the mean size). Their spread doesn't show this error, and how it's shared among the steps is unknown.", "That check is of clean faces. Among spectators only two values were checked, water's binding among O on Ru and CO's barrier to burning among O on Rh (with 0.44 of a layer, against the measured 0.5), and the mean absolute error was 0.18 eV (20% of the mean size) in rev-vdW-DF2, 0.33 (37%) in r²SCAN+rVV10, 0.18 (21%) in optB88-vdW and 0.27 (30%) in RPBE. These are too few for a pass.", "A lower arrangement may exist. A fragment that is no step's reactant has seldom had such a start.", "It found one for 1 of the 2 that had none.", "In 14 random cases with no spin in the narrower cells, VASP's r²SCAN+rVV10 gave the saddles' heights over their two ends within 0.008 eV of this program's on average (1.0% of their mean size), and 0.04 eV at worst."], "outcome": "On the lowest proposed path DFT couldn't converge this step's saddle, so the barrier is only an estimate, which may be too high or too low. The top is no stationary point: DFT relaxed it with its reacting coordinates held where PET-MAD's path was highest, and with springs on any other bond within the adsorbate that was about to part. Its distances from the slab were held too, as a first relaxation slid away from that point or was otherwise unsound. ", "entrance": "PET-MAD pressed the molecule through the layer onto the slab and lifted it off in several ways, and DFT relaxed only the highest point of the lowest one or two, with the height of its centre held and springs that keep its bonds from stretching far, which can raise it. A point whose layer then moved by over 0.8 Å is passed over, so the easiest way in may be lower. It lay 6.9 Å from the slab, and at -0.16 eV against the free molecule in rev-vdW-DF2. So no clear barrier over the gas was seen, but the potential may hide one further in. The layer moved by up to 0.5 Å in that relaxation, so a point further in may lie higher.", "in_rev-vdW-DF2": {"apart": {"AlH3(N(CH3)3)*": "Al to 2 Al and 2 Ni; H to 1 Ni (×2)"}, "at_the_top": {"bonds_to_the_slab_Å": {"Al1–Ni(s)": [2.32, 2.33], "Al1–Al(s)": [2.72, 3.12], "H15–Ni(s)": [1.56], "H17–Ni(s)": [1.56]}, "own_bonds_Å": {"C2–N6": 1.46, "N6–C7": 1.46, "N6–C11": 1.46, "Al1–H15": 1.85, "Al1–H16": 1.59, "Al1–H17": 1.85}, "bader_charge_e": 0.31, "bader_charges_e": {"Al1": 1.92, "C2": 0.33, "N6": -0.97, "C7": 0.33, "C11": 0.33}, "work_function_eV": {"the_layer_alone": 3.7, "with_it": 3.5}, "wavenumbers_cm-1": "65i 39 47 65 83 100 158 211 247 274 277 291 320 360 375 413 422 511 568 811 843 877 1015 1024 1032 1079 1085 1172 1246 1257 1385 1391 1424 1428 1429 1430 1449 1452 1454 1573 1594 1850 2829 2838 2848 2965 2971 2985 3006 3012 3028", "to_the_nearest_spectators_Å": ["H16–H(l) 2.15", "H5–H(l) 2.43"]}}, "notes": ["Some of the clean face's values are from a cell of another width.", "The clean face's top is no saddle."], "run_times": ["a search for a fragment's layers with the learned potential PET-MAD (224 atoms): 5,037 s on 16 vCPUs (AMD EPYC).", "anneals by molecular dynamics, and relaxations with a learned potential, and not DFT (140 atoms): 104 s on one shared H100.", "relaxations with a learned potential, and not DFT (140 atoms): 3 s on one shared H100.", "rev-vdW-DF2 relaxation of a slab in our DFT code, 4 runs (140 atoms): 258 to 524 s each on 16 vCPUs (AMD EPYC).", "rev-vdW-DF2 single point on a slab in our DFT code, with a search for lower electronic states, 4 runs (140 to 157 atoms): 86 to 779 s each on 16 vCPUs (AMD EPYC, Intel Xeon).", "a search for a fragment's poses with the learned potential PET-MAD (129 atoms): 1,494 s on 16 vCPUs (Intel Xeon).", "a search for a step's saddles with the learned potential PET-MAD, 2 runs (129 to 157 atoms): 1,323 to 3,696 s each on 16 vCPUs (Intel Xeon).", "a search for a fragment's poses among spectators with the learned potential PET-MAD (157 atoms): 2,701 s on 16 vCPUs (Intel Xeon).", "rev-vdW-DF2 search for a saddle and its ends in our DFT code, with the learned potential PET-MAD choosing the steps (157 atoms): 4,737 s on 16 vCPUs (AMD EPYC).", "r²SCAN+rVV10 single point on a slab in our DFT code, with a search for lower electronic states, 2 runs (140 to 157 atoms): 223 to 670 s each on 16 vCPUs (AMD EPYC, Intel Xeon).", "optB88-vdW single point on a slab in our DFT code, with a search for lower electronic states, 2 runs (140 to 157 atoms): 74 to 321 s each on 16 vCPUs (AMD EPYC, Intel Xeon).", "RPBE single point on a slab in our DFT code, with a search for lower electronic states, 2 runs (140 to 157 atoms): 107 to 121 s each on 16 vCPUs (Intel Xeon).", "rev-vdW-DF2 relaxation of a held top in our DFT code, with the learned potential PET-MAD choosing the steps (157 atoms): 440 s on 16 vCPUs (AMD EPYC).", "rev-vdW-DF2 force constants of an adsorbate by finite differences in our DFT code, 3 runs (157 atoms): 889 to 1,891 s each on 16 vCPUs (AMD EPYC, Intel Xeon)."]}